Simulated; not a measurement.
{"formula": "NaSO2", "space_group": "P2/c", "property": "dielectric response", "method": {"name": "r²SCAN perturbation theory, at 0 K", "program": "dft", "known_error": "In our tests against measurements, in r²SCAN, electronic permittivities of main-group and closed-shell compounds were typically 4% too high (65 crystals), and static ones under 20 were 4% off (85, mostly measured at room temperature)."}, "notes": ["The indices and the reflectance, at normal incidence, hold well below the gap and above the vibrations, and the polarisability is by Clausius and Mossotti's relation. A single permittivity is a mean over directions, and the single index and the reflectance follow from the mean electronic permittivity. The principal indices are listed lowest first, and the birefringence is their spread.", "Tensors have x along a and y in the plane of a and b, and a Born tensor is that of the atom at its site's listed position, with a row for each direction of the field. An element's sites are numbered in the structure's order.", "The listed frequencies are harmonic, at Γ and transverse, with each degenerate set given once. Stability away from Γ wasn't calculated.", "The remaining notes are on the crystal's structure and ground state.", "The gap in r²SCAN is typically 20 to 30% too narrow, by our tests."], "structure": {"cell": {"a": 6.414, "b": 6.438, "c": 6.588, "beta": 119.54}, "sites": [["Na", "4g", 0.237, 0.1506, 0.0212], ["S", "4g", 0.3073, 0.3474, 0.5705], ["O", "4g", 0.1801, 0.1895, 0.6428], ["O", "4g", 0.3833, 0.2414, 0.413]], "relaxed_in": "r²SCAN", "starting_structure": "a measured one from the Crystallography Open Database"}, "values": {"static_permittivity": 6.14, "electronic_permittivity": 2.84, "ionic_permittivity": 3.3, "refractive_index": 1.68, "principal_refractive_indices": [1.544, 1.642, 1.85], "birefringence": 0.306, "reflectance_below_the_gap": 0.065, "electronic_polarisability_Å3_per_formula_unit": 5.36, "static_permittivity_tensor": [[5.27, 0, 0.05], [0, 8.0, 0], [0.05, 0, 5.14]], "electronic_permittivity_tensor": [[2.85, 0, 0.29], [0, 2.38, 0], [0.29, 0, 3.27]], "born_charges_e": [{"site": "Na", "mean": 1.16, "tensor": [[1.17, -0.03, -0.06], [0.01, 1.21, -0.04], [-0.08, -0.03, 1.1]]}, {"site": "S", "mean": 1.4, "tensor": [[1.74, 0.89, -0.66], [0.35, 1.04, 0.07], [-0.9, 1.22, 1.41]]}, {"site": "O1", "mean": -1.29, "tensor": [[-1.94, -1.27, 0.37], [-0.38, -1.26, 0.11], [-0.35, -0.39, -0.66]]}, {"site": "O2", "mean": -1.27, "tensor": [[-0.98, 0.2, 0.36], [0.05, -0.98, -0.12], [1.33, -1.02, -1.85]]}], "infrared_active_frequencies_cm-1": [82, 88, 112, 130, 166, 167, 206, 208, 235, 237, 266, 268, 304, 373, 418, 503, 538, 915, 1021, 1041, 1062], "permittivity_that_each_adds": [0.22, 1.35, 0.06, 0.02, 0.11, 0.03, 0.33, 0.32, 0.0, 0.36, 0.03, 0.0, 0.0, 0.0, 0.11, 0.04, 0.01, 0.12, 0.03, 0.16, 0.0], "other_optical_frequencies_cm-1": [34, 73, 98, 100, 112, 141, 143, 166, 177, 190, 210, 244, 248, 267, 269, 303, 370, 419, 502, 539, 914, 1033, 1049, 1074], "highest_polar_longitudinal_frequency_cm-1": 1134}, "ground_state": {"method": "r²SCAN", "program": "dft", "energy_above_hull_meV_per_atom": 185, "magnetic_order": "none"}, "notes_on_the_results": {"notes": ["Of the 3.30 that the ions add to the mean permittivity, 1.35 comes from the vibration at 88 cm⁻¹ (kinetic energy 71% O and 26% Na), 0.36 from that at 237 cm⁻¹ (64% Na, 24% O and 13% S) and 0.33 from that at 206 cm⁻¹ (70% Na, 19% S and 11% O). The lowest vibration that adds 0.1 or more is at 82 cm⁻¹ (55% Na and 40% O), and adds 0.22. The polar vibrations' mean frequency, weighted by what each adds and taken over inverse squares, is 117 cm⁻¹.", "The lowest optical vibration's kinetic energy is 44% Na, 43% O and 13% S, and the highest one's 60% O and 40% S.", "The structure's symmetry forbids piezoelectricity."]}, "run_times": {"this_property": ["r²SCAN DFPT Γ-point phonons, permittivity and Born charges with their ground state (16 atoms, 72 k-points, further k-points of its own for the field's response): 26 s on 16 vCPUs (AMD EPYC)."]}}